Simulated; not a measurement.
{"step": "AlHCl* → AlH* + Cl*", "face": "Mo(110)", "about": "Part of a network of reactions for the thermal atomic layer deposition of Mo on itself. The slab was cut from the crystal at rev-vdW-DF2's lattice (a = 3.149 Å), and is 6.7 Å thick, with its lowest 50% of atoms held. In rev-vdW-DF2's tests of this slab with Cl, CO and an adatom, a finer k-mesh than the energies' moved an energy of adsorption by up to 0.03 eV (1.5%), a wider cell (where the site was the same) by 0.02 eV (0.8%), and more held layers by 0.02 eV (0.9%), where the percentages are of those energies' mean size. ", "method": "Plane-wave PAW DFT in our DFT code. rev-vdW-DF2 made the structures and vibrations, from starts that learned potentials proposed, and r²SCAN+rVV10, optB88-vdW and RPBE are single points on those structures. optB88-vdW is close kin to rev-vdW-DF2, so their agreement shows little, and RPBE has no dispersion, so it binds large fragments too weakly. A star marks what is adsorbed. Each fragment is alone in its cell on a clean face, where a film that grows is crowded and rough. Energies are electronic, with no zero-point energy unless they say so. The slab is Mo64, with its lowest 32 atoms held, in a cell of 1.12 nm² by 25 Å, with a dipole correction. Its k-mesh is 2×2 shifted for structures and 3×3 for energies, which are extrapolated from a Gaussian smearing of 0.2 eV. Each energy had a search for lower electronic states. rev-vdW-DF2's also tested for a magnet, and the other methods have spin only where it found one. Wavenumbers are with the slab held still, so by the reduced mass the stretch of a bond to one of its atoms is too low, by up to about half where that atom is much the lighter. Reactants and products are each at their lowest found, and apart, from runs that aren't among those timed here. Atoms count as bonded within 1.22 times the sum of their covalent radii plus 0.1 Å, and hollows of different stacking aren't told apart.", "search": "The learned potential PET-MAD began 18 scans and 40 guesses with the bonds half made, and refined the lowest, which it also tried at 24 other places. Another learned potential climbed from 32 copies of the lowest tops. DFT tried 3 of the lowest paths, and a lower one may exist. Moves between sites and conformers are taken to be faster than the step. One calculator jumped between all these structures, which is the likely cause of any warning on its trajectory's energy.", "known_errors": ["Against 15 barriers of small molecules on Ru, Rh, Ir and NiAl, derived from measurements (three are those of functionals that match molecular beams, one of them RPBE), the mean absolute error was 0.41 eV (46% of the mean size) in rev-vdW-DF2, 0.50 (55%) in r²SCAN+rVV10, 0.35 (39%) in optB88-vdW and 0.16 (18%) in RPBE. On average rev-vdW-DF2 put the 7 from the gas 0.56 eV (77%) too low, the 5 splittings on the surface 0.29 eV (31%) too low and the 3 recombinations 0.28 eV (22%) too high. In rev-vdW-DF2, 29 differences between them of over 0.2 eV (0.87 on average) were 58% off, and 86% had the right sign. So rev-vdW-DF2 missed our pass mark (0.2 eV and 25%, with differences under 50% off and 85% right in sign). RPBE met it. Trends between faces are barely tested. No measured case had a halogen, a precursor or a large ligand, or was on Mo or a silicide.", "In all 26 whole reactions that were checked against tabulated enthalpies (of metal halides, carbonyls and RuO₄), all four methods put the way from the gaseous precursor to the film too far uphill, by a mean 1.6 to 1.9 eV a molecule (47% to 57% of the mean size). Their spread doesn't show this error, and how it's shared among the steps is unknown.", "A random 162 steps were searched again on PET-MAD alone, about three times as hard and from another seed. In rev-vdW-DF2 its top was over 0.1 eV lower (about 14% of a typical barrier) in 24, and that much higher in 11. Only 10 of the lower ones were converged saddles that lead to the products, and those were at most 0.5 eV lower.", "As a test of the program alone, VASP made r²SCAN+rVV10 single points on the same structures for 1099 steps of smaller fragments without spin. Its barriers differed from our DFT code's by a mean 0.004 eV (0.6% of their mean size), and by at most 0.03."], "outcome": "The top is a saddle that was converged on DFT's forces, with a negative curvature along its mode. DFT relaxations from its two sides gave the structures before and after it. Those could stop at 0.05 eV/Å, so either may be a shelf and no true minimum.", "top_above_the_reactants_eV": {"rev-vdW-DF2": 0.34, "r²SCAN+rVV10": 0.42, "optB88-vdW": 0.37, "RPBE": 0.67, "range": "0.33 eV, 73% of their mean size (0.08 eV without RPBE)"}, "reaction_energy_eV": {"rev-vdW-DF2": -0.18, "r²SCAN+rVV10": -0.14, "optB88-vdW": -0.12, "RPBE": 0.25, "range": "0.43 eV, 249% of their mean size (0.06 eV without RPBE)", "signs": "differ, but only by RPBE's"}, "rates": {"about": "By transition-state theory, at kT/h over the highest in free energy of the top and the two sides, with no tunnelling, diffusion or count of equivalent paths. Where two fragments meet, a constant is per site, and is to be multiplied by both coverages. The adsorbate's atoms vibrate harmonically on a rigid slab, with imaginary modes and those under 50 cm⁻¹ raised to that, which understates the entropy of what is loosely bound.", "°C": [200, 300, 400], "forward": {"rev-vdW-DF2_zero_point_change_to_the_top_eV": -0.02, "rev-vdW-DF2_prefactor_over_the_top_at_300_°C_per_s": "7.9e+11", "log10_rate_constant_per_s": {"rev-vdW-DF2": [8.5, 9.1, 9.5], "r²SCAN+rVV10": [7.6, 8.3, 8.9], "optB88-vdW": [8.2, 8.8, 9.3], "RPBE": [4.9, 6.1, 7.0], "range": [3.6, 3.0, 2.5], "range_without_RPBE": [0.9, 0.8, 0.6]}}, "backward": {"rev-vdW-DF2_zero_point_change_to_the_top_eV": -0.01, "rev-vdW-DF2_prefactor_over_the_top_at_300_°C_per_s": "3.3e+12", "log10_rate_constant_per_s": {"rev-vdW-DF2": [7.1, 8.0, 8.7], "r²SCAN+rVV10": [6.5, 7.6, 8.3], "optB88-vdW": [7.3, 8.3, 8.9], "RPBE": [8.1, 8.9, 9.4], "range": [1.6, 1.3, 1.1], "range_without_RPBE": [0.8, 0.7, 0.6]}}}, "in_rev-vdW-DF2": {"apart": {"AlHCl*": "Al to 4 Mo; H to 1 Mo", "AlH*": "Al to 4 Mo; H to 1 Mo", "Cl*": "Cl to 3 Mo"}, "along_the_path": {"before": {"eV_against_the_top_on_the_structures_mesh": -0.07, "parting_Al1–Cl2_Å": 2.27, "bonded": "Al to 4 Mo; Cl to 1 Mo; H to 1 Mo"}, "top": {"eV_against_the_top_on_the_structures_mesh": 0.0, "parting_Al1–Cl2_Å": 2.53, "bonded": "Al to 4 Mo; Cl to 1 Mo; H to 1 Mo"}, "after": {"eV_against_the_top_on_the_structures_mesh": -0.76, "parting_Al1–Cl2_Å": 4.14, "bonded": "Al to 4 Mo; Cl to 3 Mo; H to 3 Mo"}}, "at_the_top": {"bonds_to_the_slab_Å": {"Al1–Mo(s)": [2.61, 2.62, 2.76, 3.31], "Cl2–Mo(s)": [2.53], "H3–Mo(s)": [1.84]}, "own_bonds_Å": {"Al1–Cl2": 2.53, "Al1–H3": 1.83}, "bader_charge_e": -0.33, "bader_charges_e": {"Al1": 0.97, "Cl2": -0.71, "H3": -0.59}, "work_function_eV": {"clean": 4.84, "with_it": 4.71}, "d_band_centre_of_the_bonded_atoms_when_clean_eV": -0.21, "largest_move_of_a_slab_atom_Å": 0.09, "wavenumbers_cm-1": "89i 71 129 156 232 259 303 951 1403", "structure_Å": "Al1 0.00 0.00 2.04; Cl2 -1.87 1.67 2.40; H3 0.95 1.54 1.79; Mo(s) -0.58 -1.57 0.03; Mo(s) -1.52 1.02 -0.02; Mo(s) 2.14 -1.53 0.05; Mo(s) 1.31 1.06 0.04"}}, "notes": ["Past the top further bonds part, to give Al* + Cl* + H*, so the path doesn't end at the equation's products, and any backward rate follows only from detailed balance."], "run_times": ["a search for a fragment's poses with the learned potential PET-MAD (67 atoms): 114 s on 16 vCPUs (Intel Xeon).", "a search for a step's saddles with the learned potential PET-MAD (67 atoms): 796 s on 16 vCPUs (AMD EPYC).", "rev-vdW-DF2 search for a saddle and its ends in our DFT code, with the learned potential PET-MAD choosing the steps, 3 runs (67 atoms): 574 to 1,187 s each on 16 vCPUs (AMD EPYC, Intel Xeon).", "rev-vdW-DF2 relaxation of a slab in our DFT code (64 atoms): 29 s on 16 vCPUs (AMD EPYC).", "rev-vdW-DF2 single point on a slab in our DFT code, with a search for lower electronic states, 3 runs (64 to 67 atoms): 20 to 527 s each on 16 vCPUs (AMD EPYC, Intel Xeon).", "r²SCAN+rVV10 single point on a slab in our DFT code, with a search for lower electronic states, 2 runs (64 to 67 atoms): 166 to 462 s each on 16 vCPUs (AMD EPYC, Intel Xeon).", "optB88-vdW single point on a slab in our DFT code, with a search for lower electronic states, 2 runs (64 to 67 atoms): 41 to 51 s each on 16 vCPUs (AMD EPYC).", "RPBE single point on a slab in our DFT code, with a search for lower electronic states, 2 runs (64 to 67 atoms): 40 to 45 s each on 16 vCPUs (AMD EPYC).", "searches for saddles and their ends with a learned potential, and not DFT (67 atoms): 26 s on one shared H100.", "rev-vdW-DF2 force constants of an adsorbate by finite differences in our DFT code (67 atoms): 279 s on 16 vCPUs (Intel Xeon)."]}